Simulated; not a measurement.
{"formula": "PbMgMnBr6", "space_group": "P-31c", "property": "magnetic ordering temperature, exchange couplings and magnons", "method": {"name": "r²SCAN+U+rVV10 (U = 1.7 eV on Mn) fit to collinear orders' energies, with a classical Monte Carlo", "program": "The DFT code and UppASD 6.0.2", "known_error": "On oxides and fluorides with a U it was mostly too low, and came within a quarter of the measured ordering temperature for 7 of 9 in our first test but only 1 of 11 in a second, where it gave 0.1 to 2 times the measured one, and it was far too high for a ferromagnetic iodide."}, "notes": ["The couplings are from the energies of collinear orders, with the relaxed crystal held. 9 runs were made, in cells of up to 36 atoms. The k-meshes have 8 to 32 points.", "The Curie–Weiss temperature is much rougher than an ordering temperature, and can have the wrong sign where couplings compete.", "With the same couplings, quantum spins S would have mean-field and Curie–Weiss temperatures (S + 1)/S times as large as these classical ones.", "With a U the couplings and magnons may still be too strong. Classical spins order too low, which can hide that in the temperature.", "The values leave out spin–orbit coupling.", "The remaining notes are on the crystal's structure and ground state.", "In our tests on five chlorides and bromides, the gap in r²SCAN with a U was up to 1.5 eV too narrow.", "With spin–orbit coupling a gap in r²SCAN+U+rVV10 is usually too narrow, so it needn't be nearer the real one than the gap without.", "r²SCAN+U+rVV10 can choose the wrong magnetic order, or give one to a crystal that really has none."], "caution": "Some of these results are doubtful; see the notes after them.", "structure": {"cell": {"a": 6.882, "c": 12.926}, "sites": [["Pb", "2b", 0, 0, 0], ["Mg", "2c", "1/3", "2/3", 0.25], ["Mn", "2d", "2/3", "1/3", 0.25], ["Br", "12i", -0.0019, 0.3619, 0.6322]], "relaxed_in": "r²SCAN+U+rVV10 (U = 1.7 eV on Mn)", "starting_structure": "a calculated one from the Alexandria database"}, "values": {"neel_temperature_K": null}, "ground_state": {"method": "r²SCAN+U+rVV10", "program": "dft", "energy_above_hull_meV_per_atom": 33, "magnetic_order": "antiferromagnetic"}, "notes_on_the_results": {"notes": ["The fit is too poor for any of the figures below to be given as a value. Such a misfit comes from couplings of more than two spins, from orbitals that are filled differently in different orders, or from longer couplings than could be fitted.", "They are fitted to E = −Σ J e·e over pairs of unit vectors, so a positive J favours parallel spins. There are 2 couplings, out to 7.6 Å, which take in those of longer bonds. Of the couplings, 1 is too small to tell from none, and taken as none. The fit misses the energies by 0.28 meV per spin, where those energies span 0.91 meV per spin. The spins are Mn 5.0 μB, by the orders' net moments.", "The chief couplings in meV, each with the first atom's number of such neighbours and how their spins lie: Mn–Mn −0.13 (6 at 7.59 Å, opposed).", "All of one atom's couplings add up to: Mn +0.79 meV. In such a sum each counts as positive where it favours this order. In the model, parallel spins lie 0.79 meV per spin above this order, with the structure held.", "In the model this order is stable against every small turn, so no spiral, canting or other order lies lower.", "In a classical Monte Carlo (UppASD) it orders at 2.2 K, against 3.0 K in mean field. The Curie–Weiss temperature is −3.0 K for these classical spins.", "Magnons, by UppASD's linear spin-wave theory without anisotropy: their band is 0.31 meV wide, and long waves travel at 0.31 km/s in the fastest direction and 0.13 in the slowest."]}, "run_times": {"this_property": ["r²SCAN+U+rVV10 single point, 2 runs (18 atoms, 32 k-points, spin-polarised): 26 to 30 s each on 4 vCPUs (Intel Xeon).", "r²SCAN+U+rVV10 single point, 7 runs (36 atoms, spin-polarised): from 8 s (8 k-points) to 48 s (12 k-points) on 16 vCPUs, summing to 2.5 min.", "UppASD, classical Heisenberg Monte Carlo temperature scan with the model's ground state and spin waves (2 spins and 6 couplings per cell, supercells of some thousands of spins): 14 s on 16 vCPUs (Intel Xeon).", "Together these used 47 vCPU-minutes."]}}